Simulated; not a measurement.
{"formula": "Y2Fe2B2CN", "space_group": "P4mm", "property": "electric field gradients and quadrupole couplings", "method": {"name": "r²SCAN", "program": "dft", "known_error": "In our tests on 74 crystals, none a known magnet or with a U, 83 quadrupole couplings lay typically 10% from the measured ones, but small ones can be far off, and in four salts with nearly degenerate d orbitals Fe's Mössbauer splittings were mostly 1.6 to 3 times too large."}, "notes": ["The gradients are for atoms at rest. Vzz is the tensor's principal value of largest size. A coupling is the size of eQVzz/h, for the isotope's tabulated quadrupole moment Q (Stone, IAEA, INDC(NDS)-0833, 2021). A site's number counts its element's sites in the structure's order.", "At Y1, Y2, Fe, C and N, a coarser mesh of k-points may change the gradient by up to a quarter, or by 0.04 × 10²¹ V/m² where it is small.", "The gradients are those of the magnetic state, whose order, uneven filling of the orbitals or slight distortion can give a site a gradient or an asymmetry that the structure's symmetry forbids. Where it makes a site's atoms differ, the largest is given. An NQR line leaves out the hyperfine field of that order, which would split it.", "The remaining notes are on the crystal's structure and ground state.", "r²SCAN can give a metal moments that are too large, or that the real one lacks, and can choose the wrong order."], "caution": "Some of these results are doubtful; see the notes after them.", "values": {"sites": {"Y1": {"Vzz_1e21_V_per_m2": -5.78, "asymmetry": 0.0}, "Y2": {"Vzz_1e21_V_per_m2": 6.38, "asymmetry": 0.0}, "Fe": {"Vzz_1e21_V_per_m2": 0.43, "asymmetry": 0.95}, "B1": {"Vzz_1e21_V_per_m2": -2.06, "asymmetry": 0.0, "Vzz_axis": "along c (towards a neighbouring C)", "isotope": "11B", "quadrupole_coupling_size_MHz": 2.03, "highest_NQR_line_MHz": 1.01}, "B2": {"Vzz_1e21_V_per_m2": -1.75, "asymmetry": 0.0, "Vzz_axis": "along c (towards a neighbouring N)", "isotope": "11B", "quadrupole_coupling_size_MHz": 1.72, "highest_NQR_line_MHz": 0.858}, "C": {"Vzz_1e21_V_per_m2": -2.38, "asymmetry": 0.0}, "N": {"Vzz_1e21_V_per_m2": -1.46, "asymmetry": 0.0, "isotope": "14N", "quadrupole_coupling_size_MHz": 0.719, "highest_NQR_line_MHz": 0.539}}}, "structure": {"cell": {"a": 3.49, "c": 7.918}, "sites": [["Y", "1a", 0, 0, 0], ["Y", "1b", 0.5, 0.5, 0.324], ["Fe", "2c", 0.5, 0, 0.6678], ["B", "1a", 0, 0, 0.491], ["B", "1b", 0.5, 0.5, 0.8389], ["C", "1a", 0, 0, 0.305], ["N", "1b", 0.5, 0.5, 0.0204]], "relaxed_in": "r²SCAN", "starting_structure": "a calculated one from the Open Quantum Materials Database"}, "ground_state": {"method": "r²SCAN", "program": "dft", "energy_above_hull_meV_per_atom": 60, "magnetic_order": "antiferromagnetic"}, "notes_on_the_results": {"notes": ["By Löwdin's projections, B1's p orbital along the axis of Vzz holds 1.01 electrons, and the two across it 0.84 each on average; B2's p orbital along the axis of Vzz holds 0.92 electrons, and the two across it 0.84 each on average. These counts move charge from anions to cations, so they compare only between sites with like neighbours, and to about 0.03 electron. In our tests an imbalance of under 0.2 electron followed the gradient poorly.", "Where the asymmetry is near 1, Vzz's sign and axis say little."]}, "run_times": {"this_property": ["r²SCAN single point with electric field gradients, 2 runs (16 atoms, spin-polarised): 37 s (484 k-points) and 1.7 min (972 k-points) on 16 vCPUs.", "r²SCAN single point (16 atoms, 484 k-points, spin-polarised): 26 s on 16 vCPUs (AMD EPYC).", "Together these used 44 vCPU-minutes."]}}